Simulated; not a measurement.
{"formula": "BaPtAs2", "space_group": "Cm", "property": "optical response and colour of a metal", "method": {"name": "r²SCAN+rVV10", "program": "dft", "known_error": "In our tests on 21 metals, its reflectance near 633 nm missed the measured one by 4 percentage points in the median, but by 19 to 28 in copper, TiN and AuAl₂, and in an earlier test by 38 in VN."}, "notes": ["The spectrum is that of independent particles, without local fields or spin–orbit coupling. The free electrons' damping isn't calculated, but taken as 0.1 eV. The transitions between bands are smeared by 0.1 eV, and their lifetimes, which would smooth peaks and dips, are left out.", "A reflectance is a flat surface's at normal incidence, and the colour is that of its mirror reflection in daylight. They and ε are means over polarisations. The film is free-standing and has that mean ε, and the sunlight is AM1.5G. The sphere is far smaller than the wavelength, and a value for a range is a mean over photon energy."], "values": {"unscreened_plasma_energy_of_free_electrons_eV": null, "polarisation_of_plasmon_and_onset": "none, as they are those of the mean ε", "lowest_plasmon_eV": null, "interband_onset_eV": 0.85, "reflectance_percent": {"450 nm": 42, "550 nm": 42, "633 nm": 44, "650 nm": 45}, "permittivity_at_633_nm": {"ε1": 7.3, "ε2": 16}, "interband_ε2": {"0.5 eV": 0.0, "0.75 eV": 0.05, "1 eV": 7.6, "1.25 eV": 13, "1.5 eV": 18, "2 eV": 16, "3 eV": 11, "5 eV": 7.6}, "colour_CIELAB": {"L*": 72, "a*": 0, "b*": 1, "C*": 1}, "sunlight_absorbed_by_an_opaque_piece_percent": 57, "daylight_through_a_10_nm_film_percent": 30, "width_of_hyperbolic_range_eV": 0.0, "absorption_of_a_small_sphere_in_water_um2_per_um3": {"400 to 700 nm": 12, "700 to 1350 nm": 2.6}, "mean_interband_ε2_from_800_to_2500_nm": 7.6}, "structure": {"cell": {"a": 11.345, "b": 3.989, "c": 4.9, "beta": 110.98}, "sites": [["Ba", "2a", 0, 0, 0], ["Pt", "2a", 0.2381, 0, 0.5852], ["As", "2a", 0.6753, 0, 0.8018], ["As", "2a", 0.7944, 0, 0.3388]], "relaxed_in": "r²SCAN+rVV10", "starting_structure": "a calculated one from the Alexandria database"}, "ground_state": {"method": "r²SCAN+rVV10", "program": "dft", "energy_above_hull_meV_per_atom": 91, "magnetic_order": "none"}, "notes_on_the_results": {"notes": ["In this method it is a semimetal, whose few free carriers depend on how the Fermi level is smeared. Their plasma energy comes out about 1.0 eV (1.3 nearly perpendicular to the ab plane, 1.1 along b and 0.7 at 6° from a), which is too rough to count as a value, and the plasmon gets none either.", "Up to 8 eV, the mean ε₂ of the transitions between bands has a local peak of 20 at 1.7 eV. It first reaches 1 at 0.85 eV.", "At 633 nm, by axis, ε is 4.6 + 24i along b, 7.5 + 20i at 21° from c and 9.8 + 4.9i at 42° from a. Depending on the polarisation, the reflectance runs from 30 to 54%, a contrast of 24 points.", "The absorption of a small sphere of it in water has no strong, clear peak between 0.5 and 5 eV, but rises to 46 μm² per μm³ by 5 eV. The sphere's plasmon needs ε₁ near −3.5 and a small ε₂.", "From 5.10 eV to 6.89 eV, ε₁ is negative for one polarisation and positive for another, and that is the widest of several such stretches. But to count as hyperbolic it has to be larger in size than ε₂ in both, and no such range is 0.05 eV wide. Within that stretch it comes nearest at 6.23 eV, where ε is −2.4 + 6.9i at 11° from c and 2.5 + 7.4i at 32° from a.", "The remaining notes are on the crystal's structure and ground state.", "Another structure of this formula, one from the Materials Project in space group Cmcm, lies 78 meV per atom below the crystal."]}, "run_times": {"this_property": ["r²SCAN+rVV10 single point with independent-particle optics (4 atoms, 576 k-points, 70 bands, k·p interpolation between the k-points): 2.7 min on 4 vCPUs (Intel Xeon)."]}}